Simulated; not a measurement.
{"property": "XPS core-level shifts at a defect", "host": "bulk 2H-MoS₂", "formula": "MoS2", "space_group": "P6_3/mmc", "defect": "N on a site of S next to Nb on a site of Mo", "symbol": "N_S–Nb_Mo(0)", "charge": 0, "series": ["Core-level shifts of Nb in bulk 2H-MoS₂", "Core-level shifts of the host's atoms around a guest on a site of S next to Nb on a site of Mo in bulk 2H-MoS₂"], "method": "Every value is calculated by DFT, and not measured, in the plane-wave PAW program VASP 6.6.1. The cell has 120 sites, on the measured lattice (Physical Review B 65, 0921051, 2002), with one mean-value k-point, a cutoff of 410 eV and the PAW files Mo_sv, N, Nb_sv and S_GW. The start is the lowest state of this charge in an earlier search of many sites, shapes and spins, in r²SCAN and HSE06. Its relaxation is in the meta-GGA r²SCAN, as a closed shell. That state's bonds, charges and core levels are used to choose at most three atoms, within 5.5 Å of the defect. On that structure, r²SCAN, the screened hybrid HSE06 and the GGA PBEsol give each one's binding energy as the difference of two total energies (ΔSCF), without and with a whole core hole. Its electron leaves the cell, the valence electrons relax, and the atoms and the other core electrons are held. The hole has no spin, and there is no spin–orbit coupling. Such an energy holds a constant of the PAW file, so only its shift is given, from a reference in the same supercell. Our own code aligns each cell with the perfect one by its far atoms' core levels, and takes out the potential of a charged defect's images, as Kumagai and Oba's point charges (Phys. Rev. B 89, 195205) in the crystal's calculated static permittivity. Bader charges are from critic2, with the smooth valence density summed in the whole density's basins, so they can differ from all-electron ones. The warm-ups start from neutral atoms' density, which in a charged cell draws a harmless warning from VASP's mixer (BRMIX).", "definitions": "A positive shift is to a higher binding energy. It's that between two peaks of one sample, with one Fermi level, in the limit of few defects. A defect that moves the Fermi level also moves all the peaks together, which isn't counted. A charged defect's own potential is counted, with no screening by free carriers or by a nearby defect of the other sign. The initial-state part is from the Kohn–Sham core level in the ground state, and the screening part is the rest, which is negative where the electrons screen the hole better than at the reference. The final state is the one that an SCF with a closed shell reached, and there are no satellites, widths or intensities. Few atoms lie beside a dilute defect, so a shift doesn't show that its peak could be seen. A small v is a vacancy.", "lab_check": "This method missed its lab check, whose mark was a mean miss of 25%. On 36 shifts of a host's atom with one or two known bonds changed, r²SCAN's mean miss was 0.63 eV, or 56% of the measured shifts' mean size (59% in HSE06 and 52% in PBEsol). Of the 34 that were measured at 0.3 eV or more, it gave 33 the right sign and 1 almost no shift, but it gave the smaller shift of Si–H in silicon the wrong sign. All are lines of O, C, Si, Ge or As, so no metal's line was checked, and none was measured at a lone defect in a bulk crystal. They are of the same bond at a surface, at an interface or in a film, where its strain, screening and charge differ. Our shift was too large in 13 of the 14 where our defect was charged (mostly O–H), and too small in 15 of the 22 where it was neutral. On 6 shifts between two forms of a guest, mostly in heavily doped or implanted samples, r²SCAN's mean miss was 2.55 eV (89%), with every sign right. Most of that miss is from two shifts in SiO₂ between forms of opposite charge, which it made about 2.5 times too large.", "known_error": "In our tests in r²SCAN, a cell about twice as large moved 35 shifts at 16 charged defects by a mean 0.02 eV (1.5% of their mean size) and at most 0.08, and 12 shifts at 6 neutral ones by a mean 0.04 eV (6%) and at most 0.15, at a deep defect in silicon. A cutoff of 600 eV with harder PAW files for the light elements moved 20 shifts by a mean 0.01 eV (0.7%). Like atoms' core levels in the perfect cells differ by up to 0.04 eV, and mostly by under 0.01, so a shift of under 0.1 eV means little. Searching 61 defects again, with three times the random moves, found a lower state at 7 of their 183 stable charges (4%).", "notes": ["In our test on one pair of gas molecules, the frozen core of this PAW file for Mo made the Mo 3d shift 7% larger than all-electron ΔSCF's in PySCF."], "lines": [{"line": "Nb 3d", "atom": "Nb1", "which": "the defect's own Nb", "neighbours_in_r²SCAN": "1 N at 2.02 Å and 5 S at 2.46 to 2.49 Å", "Bader_charge_in_r²SCAN_e": 1.76, "against": "the line of Nb_Mo(-1) in the same crystal", "shift_eV": {"r²SCAN": 0.43, "HSE06": 0.52, "PBEsol": 0.4}, "agreement_between_methods": "The three methods agree on the sign. They span 0.12 eV, or 27% of their mean size.", "parts_in_r²SCAN_eV": {"initial_state": 0.46, "screening": -0.03}, "alignment_and_images_included_in_r²SCAN_eV": 0.16, "reference_sites_in_r²SCAN": [{"neighbours": "6 S at 2.44 Å", "Bader_charge_e": 1.63}]}, {"line": "N 1s", "atom": "N2", "which": "the defect's own N", "neighbours_in_r²SCAN": "2 Mo at 2.00 Å and 1 Nb at 2.02 Å", "Bader_charge_in_r²SCAN_e": -1.15, "against": "the line of N_S(-1) in the same crystal", "no_value": {"r²SCAN": "With the core hole, holes spilt into the valence band."}}, {"line": "Mo 3d", "atom": "Mo3", "which": "the Mo whose bonds the defect changes most, or one of several such, which is on or near a site of its own, 2.0 Å from the nearest part of the defect", "neighbours_in_r²SCAN": "1 N at 2.00 Å and 5 S at 2.40 to 2.43 Å", "Bader_charge_in_r²SCAN_e": 1.4, "against": "the line of Mo in the perfect crystal", "shift_eV": {"r²SCAN": -0.11, "HSE06": -0.05, "PBEsol": -0.11}, "agreement_between_methods": "The three methods don't settle the sign, as at least one is within 0.1 eV of zero. They span 0.06 eV.", "parts_in_r²SCAN_eV": {"initial_state": -0.08, "screening": -0.03}, "alignment_and_images_included_in_r²SCAN_eV": -0.09, "reference_sites_in_r²SCAN": [{"neighbours": "6 S at 2.40 Å", "Bader_charge_e": 1.26}]}], "structure_in_r²SCAN": {"shape": "One Nb lies on a 6-fold site of Mo, with 1 N at 2.02 Å, 5 S at 2.46 to 2.49 Å and 2 Mo at 3.04 Å. One N lies 0.59 Å from a 3-fold site of S, with 2 Mo at 2.00 Å and 1 Nb at 2.02 Å. Those two atoms are 2.02 Å apart.", "largest_force_eV_per_Å": 0.03, "triplet_above_the_closed_shell_at_this_structure_and_k_point_eV": 0.38, "nearest_and_most_shifted_atoms": {"columns": "atom, x, y and z (Å from the defect's middle), Bader charge (e), and initial-state shift (eV; Mo 3d, N 1s, Nb 3d and S 2p) from its own site in the perfect crystal, or for one of the defect's own atoms from its reference", "rows": ["Nb1 -0.769 0.445 0.480 +1.76 +0.46", "N2 0.769 -0.445 -0.480 -1.15 +0.61", "Mo3 2.269 0.422 0.511 +1.40 -0.08", "Mo4 0.769 -2.177 0.511 +1.40 -0.08", "S5 -0.825 2.336 -1.090 -0.70 -0.32", "S6 -2.464 -0.450 2.021 -0.70 -0.34", "S7 -0.841 2.360 2.021 -0.70 -0.34", "S8 -2.434 -0.453 -1.092 -0.70 -0.32", "S9 0.777 -0.449 2.216 -0.67 -0.50", "S10 3.870 -0.441 -1.070 -0.63 -0.13", "S11 -0.816 -3.115 -1.069 -0.64 -0.15", "S12 2.315 -3.141 -1.068 -0.63 -0.12", "S13 2.291 2.268 -1.067 -0.64 -0.15", "Mo14 -2.449 -2.274 0.462 +1.25 -0.14", "Mo15 0.745 3.263 0.463 +1.26 -0.13", "Mo16 -2.426 3.249 0.458 +1.26 -0.09"]}, "references": {"N_S(-1)": "One N lies 0.54 Å from a 3-fold site of S, with 3 Mo at 2.02 Å.", "Nb_Mo(-1)": "One Nb lies on a 6-fold site of Mo, with 6 S at 2.44 Å."}, "primitive_cell_Å": ["3.1690 0.0000 0.0000", "-1.5845 2.7444 0.0000", "0.0000 0.0000 12.3240"], "supercell_matrix": [[4, 0, 0], [0, -1, -1], [3, 5, 0]], "nearest_image_Å": 12.7}, "run_times": ["r²SCAN relaxation in VASP, with core levels and a triplet's single point, 3 runs (120 atoms): 518 to 874 s each on 16 vCPUs (AMD EPYC, Intel Xeon).", "r²SCAN relaxation of the perfect cell in VASP, with core levels (120 atoms): 295 s on 16 vCPUs (AMD EPYC).", "r²SCAN single point in VASP, and its Bader charges in critic2, 4 runs (120 atoms): 268 to 639 s each on 16 vCPUs (AMD EPYC, Intel Xeon).", "r²SCAN single points without a core hole and with each, in VASP, from a semilocal warm-up, 5 runs (120 atoms): 392 to 2,205 s each on 16 vCPUs (AMD EPYC, Intel Xeon).", "HSE06 single point without a core hole, in VASP, from a semilocal warm-up, 3 runs (120 atoms): 1,136 to 1,733 s each on 16 vCPUs (AMD EPYC).", "HSE06 single point with a core hole, in VASP, from a semilocal warm-up, 5 runs (120 atoms): 1,221 to 1,817 s each on 16 vCPUs (AMD EPYC, Intel Xeon).", "PBEsol single points without a core hole and with each, in VASP, from a semilocal warm-up, 4 runs (120 atoms): 191 to 604 s each on 16 vCPUs (AMD EPYC, Intel Xeon).", "PBEsol single point without a core hole, in VASP, from a semilocal warm-up (120 atoms): 118 s on 16 vCPUs (AMD EPYC)."]}